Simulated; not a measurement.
{"formula": "Pd5AlSn", "space_group": "P4/mmm", "property": "relaxed structure and formation energy", "method": {"name": "r²SCAN", "program": "dft", "known_error": "On alloys and other crystals with few anions or none in our tests, it missed measured formation enthalpies by 0.05 eV per atom and volumes by 1.5% on average. Its competing phases and elements may have used any of our builds. Put on one zero, their energies agreed within 0.13 meV per atom in nine of ten, but about one magnetic run in fifty ended in another state."}, "notes": ["The values with spin–orbit coupling rest on a further run, with no atom moved. All the others leave it out.", "The hull is built from a list of measured and predicted phases of these elements, in the same method. Most of those were relaxed by a learned potential and then loosely by DFT, which in a few left the potential's cell as it was.", "In our tests the cohesive energies of 22 transition metals missed by 0.4 eV per atom on average, and a compound carries its elements' errors in proportion.", "The states at the Fermi level are averaged over about 0.1 eV.", "A label such as Pd1 counts that element's sites, in the structure's order.", "The formation energy is relative to fcc Pd (ferromagnetic in r²SCAN, unlike the real metal; the moments lower that metal by about 10 meV per Pd atom), fcc Al and grey Sn.", "Our list of phases has no other structure of this formula, so none was compared.", "r²SCAN puts grey tin, the reference for Sn, about 0.1 eV per atom too far below white tin, the metal (against the real difference in Mehl et al., arXiv:2010.07168). So a metal's formation energy can be about 0.1 eV too high for each Sn atom, as our fit to measured intermetallics also finds, with a wide scatter. That changes its energy above the hull only where elemental Sn is a competing phase."], "values": {"formation_energy_eV_per_atom": -0.555, "energy_above_hull_meV_per_atom": 85, "cohesive_energy_eV_per_atom": 4.46, "band_gap_eV": 0.0, "states_at_fermi_level_per_eV_per_atom": 0.28, "unenhanced_sommerfeld_coefficient_mJ_per_K2_per_mol_of_atoms": 0.66, "density_g_per_cm3": 9.77, "volume_Å3_per_atom": 16.46, "magnetic_order": "none", "formation_energy_with_spin_orbit_eV_per_atom": -0.551, "band_gap_with_spin_orbit_eV": 0.0, "states_at_fermi_level_with_spin_orbit_per_eV_per_atom": 0.28, "dimensions_of_bonding": 3, "is_polar": false, "nearest_neighbours_Å": {"Pd–Sn": 2.68, "Pd–Al": 2.71, "Pd–Pd": 2.71}, "neighbours": {"Pd1": "8 Pd at 2.71 Å and 4 Al at 2.82 Å [cuboctahedron]", "Pd2": "2 Sn at 2.68 Å, 6 Pd (2 at 2.71 and 4 at 2.82 Å) and 2 Al at 2.71 Å", "Al": "12 Pd (8 at 2.71 and 4 at 2.82 Å) [cuboctahedron]", "Sn": "8 Pd at 2.68 Å [distorted cube]"}, "shortest_distances_of_other_pairs_Å": {"Al–Al": 3.98, "Sn–Sn": 3.98}, "lowest_mixture_of_other_formulas": [{"formula": "Pd3Sn", "space_group": "Pm-3m", "share_of_atoms": 0.571, "formation_energy_eV_per_atom": -0.5, "structure_is_from": "the Materials Project"}, {"formula": "Pd2Al", "space_group": "Pnma", "share_of_atoms": 0.429, "formation_energy_eV_per_atom": -0.828, "structure_is_from": "the Materials Project"}], "energy_above_that_mixture_meV_per_atom": 85}, "structure": {"cell": {"a": 3.984, "c": 7.257}, "sites": [["Pd", "1a", 0, 0, 0], ["Pd", "4i", 0, 0.5, 0.2535], ["Al", "1c", 0.5, 0.5, 0], ["Sn", "1b", 0, 0, 0.5]], "relaxed_in": "r²SCAN", "before_relaxation": {"source": "a guess, made by putting other elements into a known structure and scaling its cell", "space_group": "P4/mmm", "cell": {"a": 4.113, "c": 7.031}, "sites": [["Pd", "1a", 0, 0, 0], ["Pd", "4i", 0, 0.5, 0.2771], ["Al", "1c", 0.5, 0.5, 0], ["Sn", "1b", 0, 0, 0.5]]}}, "notes_on_the_results": {"notes": ["DFT reaches this structure both by itself and after a learned potential has taken the relaxation's first steps. No distortion of lower symmetry was looked for, except any that an order of spins or orbitals brings, so the crystal may be unstable against one.", "No lower state came from starting with parallel spins."]}, "run_times": {"relaxation_and_ground_state": ["The learned potential PET-MAD, first guess at the structure, which DFT may not use (7 atoms): 14 s on 4 vCPUs (AMD EPYC).", "r²SCAN single point, 6 runs (7 atoms): from 7 s (294 k-points, light settings) to 15 s (810 k-points) on 4 vCPUs (AMD EPYC), summing to 61 s.", "r²SCAN relaxation, 2 runs (7 atoms, 7 steps): 15 s (128 k-points) and 17 s (384 k-points) on 4 vCPUs (AMD EPYC).", "r²SCAN single point with band energies (7 atoms, 384 k-points, bands at 175 k-points): 17 s on 4 vCPUs (AMD EPYC).", "r²SCAN single point with density of states (7 atoms, 216 k-points, 1,728-point k-mesh for the density of states): 18 s on 4 vCPUs (AMD EPYC).", "r²SCAN+SOC single point with density of states (7 atoms, 216 k-points, 1,728-point k-mesh for the density of states): 20 s on 16 vCPUs (AMD EPYC).", "Together these used 15 vCPU-minutes."]}}